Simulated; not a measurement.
{"formula": "FrBi2F7", "space_group": "Cmmm", "property": "spin–orbit splittings at the band edges", "method": {"name": "r²SCAN with spin–orbit coupling", "program": "dft", "known_error": "In our tests on 11 semiconductors with no atom heavier than tellurium, r²SCAN's split-off energies were typically 5% under the measured ones (in Carrier and Wei, arXiv:cond-mat/0403409), while its gaps are usually too narrow, and its spin splittings have had only one test against measurement (Sakano et al., arXiv:1205.3005)."}, "notes": ["The bands, and so the gap, were made self-consistent with spin–orbit coupling, with no atom moved.", "The crystal has an inversion, which with time reversal keeps every level twofold, so no band's spins are split.", "Coordinates of k are in the reciprocal axes of the conventional cell.", "The remaining notes are on the crystal's structure and ground state.", "Nearly all the compounds of Fr from which the hull is built are copies of like elements' compounds, so a missing competing phase is likelier than usual.", "Without spin–orbit coupling, the gap in r²SCAN of a compound of Pb, Bi or Po can be far wider than the real one, as it is in PbTe and Bi₂Te₃.", "With spin–orbit coupling a gap in r²SCAN is usually too narrow, so it needn't be nearer the real one than the gap without."], "caution": "The crystal's structure or ground state is in some doubt; see the notes after the results.", "values": {"r²SCAN_gap_without_the_coupling_eV": 4.16, "r²SCAN_gap_with_the_coupling_eV": 3.16, "valence_top_at": "zone-boundary point k = (0, 0, 0.5)", "conduction_bottom_at": "zone-boundary point k = (0.5, 0.5, 0.5)", "valence_spin_splitting_meV": 0, "valence_spin_splitting_coefficient_α_eV_Å": 0, "conduction_spin_splitting_meV": 0, "conduction_spin_splitting_coefficient_α_eV_Å": 0}, "structure": {"cell": {"a": 7.283, "b": 11.992, "c": 4.559}, "sites": [["Fr", "2a", 0, 0, 0], ["Bi", "4j", 0, 0.3075, 0.5], ["F", "2c", 0.5, 0, 0.5], ["F", "4i", 0, 0.292, 0], ["F", "8q", 0.1868, 0.1487, 0.5]], "relaxed_in": "r²SCAN", "starting_structure": "a guess, made by putting other elements into another crystal's structure, with its cell estimated from like compounds, by learned potentials and a fit to DFT's volumes"}, "ground_state": {"method": "r²SCAN", "program": "dft", "energy_above_hull_meV_per_atom": 12, "magnetic_order": "none"}, "notes_on_the_results": {"notes": ["Without the coupling, neither edge is a threefold level that lies clear of the other bands, so no split-off energy is given.", "The remaining notes are on the crystal's structure and ground state.", "The crystal lies 12 meV per atom above another structure of this formula, one built by analogy with a form of CsSb₂F₇, in space group C2/c."]}, "run_times": {"this_property": ["r²SCAN+SOC single point with band energies (10 atoms, 48 k-points, with a search for the band edges over many further k-points): 3.4 min on 16 vCPUs (Intel Xeon)."]}}